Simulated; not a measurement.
{"formula": "MgSeO3", "space_group": "Pnma", "property": "elastic stiffness", "method": {"name": "r²SCAN, from the stresses under strains of about 1% with the atoms relaxed, at 0 K", "program": "dft", "known_error": "In our tests of r²SCAN on semiconductors and insulators without moments, the bulk modulus was typically 6% from the measured one (167 crystals), and the shear modulus 4%, mostly too high (57)."}, "notes": ["The constants are the independent ones, in Voigt's notation, with x along a and y in the plane of a and b.", "The first three moduli are a polycrystal's, as Hill's means of Reuss's and Voigt's bounds, and they give the sound speeds and the Debye temperature. The hydrostatic bulk modulus is a single crystal's, in the limit of zero pressure. The minimum conductivity is Cahill's estimate of what vibrations alone would carry in the same solid fully disordered, at high temperature, and isn't the crystal's.", "An elastically stable crystal can still have unstable vibrations.", "The remaining notes are on the crystal's structure and ground state.", "A crystal with this formula and space group has been made, but this one began from another, predicted structure, and needn't have the same arrangement of atoms.", "The gap in r²SCAN is typically 20 to 30% too narrow, by our tests."], "caution": "The crystal's structure or ground state is in some doubt; see the notes after the results.", "values": {"bulk_modulus_GPa": 79.9, "shear_modulus_GPa": 44.0, "young_modulus_GPa": 112, "poisson_ratio": 0.27, "elastically_stable": true, "elastic_constants_GPa": {"C11": 122, "C12": 27.4, "C13": 19.6, "C22": 215, "C23": 77.5, "C33": 175, "C44": 68.4, "C55": 23.4, "C66": 25.8}, "density_g_per_cm3": 3.64, "hydrostatic_bulk_modulus_GPa": 75.3, "bulk_modulus_bounds_GPa": [75.3, 84.5], "shear_modulus_bounds_GPa": [38.7, 49.3], "universal_anisotropy_index": 1.5, "bulk_over_shear_modulus": 1.82, "young_moduli_along_x_y_z_GPa": [118, 177, 146], "linear_compressibilities_along_x_y_z_per_TPa": [7.04, 2.36, 3.88], "longitudinal_sound_speed_km_per_s": 6.17, "transverse_sound_speed_km_per_s": 3.48, "mean_sound_speed_km_per_s": 3.87, "debye_temperature_K": 480, "minimum_lattice_thermal_conductivity_W_per_m_K": 1.3}, "structure": {"cell": {"a": 5.584, "b": 5.393, "c": 9.163}, "sites": [["Mg", "4c", 0.0022, 0.25, 0.226], ["Se", "4c", 0.3921, 0.25, 0.9086], ["O", "4c", 0.2719, 0.25, 0.0786], ["O", "8d", 0.2411, 0.5021, 0.3277]], "relaxed_in": "r²SCAN", "starting_structure": "a calculated one from the Open Quantum Materials Database"}, "ground_state": {"method": "r²SCAN", "program": "dft", "energy_above_hull_meV_per_atom": 45, "magnetic_order": "none"}, "notes_on_the_results": {"notes": ["The remaining notes are on the crystal's structure and ground state.", "The crystal lies 45 meV per atom above another structure of this formula, one built by analogy with a form of NiSeO₃, in space group C2/c."]}, "run_times": {"this_property": ["r²SCAN relaxation in a fixed cell for the elastic constants, 7 runs (20 atoms, 64 k-points): from 10 s (2 steps) to 52 s (6 steps) on 16 vCPUs (Intel Xeon), summing to 3.5 min."]}}